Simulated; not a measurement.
{"formula": "TiMn2Fe", "space_group": "F-43m", "property": "optical response and colour of a metal", "method": {"name": "r²SCAN", "program": "dft", "known_error": "In our tests on 21 metals, its reflectance near 633 nm missed the measured one by 4 percentage points in the median, but by 19 to 28 in copper, TiN and AuAl₂, and in an earlier test by 38 in VN."}, "notes": ["The spectrum is that of independent particles, without local fields or spin–orbit coupling. The free electrons' damping isn't calculated, but taken as 0.1 eV. The transitions between bands are smeared by 0.1 eV, and their lifetimes, which would smooth peaks and dips, are left out.", "A reflectance is a flat surface's at normal incidence, and the colour is that of its mirror reflection in daylight. They and ε are means over polarisations. The film is free-standing and has that mean ε, and the sunlight is AM1.5G. The sphere is far smaller than the wavelength, and a value for a range is a mean over photon energy.", "These are the figures of the magnetic order that is given, and can change much with that order. The plasma energy and colour can be far off if the moments are false.", "The remaining notes are on the crystal's structure and ground state.", "r²SCAN puts the magnetic metals Cr, Fe and Co too low in energy beside many of their compounds, so one that has been made can seem unstable, most of all where that element is among its competing phases.", "r²SCAN can give a metal moments that are too large, or that the real one lacks, and can choose the wrong order.", "r²SCAN's large moments on Mn made several metals' volumes over 5% too large in our tests."], "caution": "Some of these results are doubtful; see the notes after them.", "values": {"unscreened_plasma_energy_of_free_electrons_eV": null, "lowest_plasmon_eV": null, "interband_onset_eV": null, "reflectance_percent": {"450 nm": 60, "550 nm": 60, "633 nm": 60, "650 nm": 61}, "permittivity_at_633_nm": {"ε1": -0.76, "ε2": 30}, "interband_ε2": {"0.5 eV": 46, "0.75 eV": 47, "1 eV": 56, "1.25 eV": 65, "1.5 eV": 45, "2 eV": 30, "3 eV": 16, "5 eV": 8.3}, "plasmonic_quality_−ε1/ε2_at_633_nm": 0.03, "colour_CIELAB": {"L*": 82, "a*": 0, "b*": 1, "C*": 1}, "sunlight_absorbed_by_an_opaque_piece_percent": 37, "daylight_through_a_10_nm_film_percent": 15, "absorption_of_a_small_sphere_in_water_um2_per_um3": {"400 to 700 nm": 12, "700 to 1350 nm": 2.7}, "mean_interband_ε2_from_800_to_2500_nm": 54}, "structure": {"cell": {"a": 5.938}, "sites": [["Ti", "4a", 0, 0, 0], ["Mn", "4b", 0.5, 0.5, 0.5], ["Mn", "4c", 0.25, 0.25, 0.25], ["Fe", "4d", 0.75, 0.75, 0.75]], "relaxed_in": "r²SCAN", "starting_structure": "a calculated one from the Open Quantum Materials Database"}, "ground_state": {"method": "r²SCAN", "program": "dft", "energy_above_hull_meV_per_atom": 92, "magnetic_order": "ferrimagnetic"}, "notes_on_the_results": {"notes": ["In this method it is a semimetal, whose few free carriers depend on how the Fermi level is smeared. Their plasma energy comes out about 1.2 eV, which is too rough to count as a value, and the plasmon gets none either.", "Up to 8 eV, the mean ε₂ of the transitions between bands has local peaks of 66 at 1.2 eV and 4.0 at 7.6 eV. It is already over 1 at 0.3 eV, the lowest energy that is looked at, so no onset is given.", "The absorption of a small sphere of it in water has no strong, clear peak between 0.5 and 5 eV, but rises to 62 μm² per μm³ by 5 eV. The sphere's plasmon needs ε₁ near −3.5 and a small ε₂."]}, "run_times": {"this_property": ["r²SCAN single point with independent-particle optics (4 atoms, 16×16×16 k-mesh, 68 bands, k·p interpolation between the k-points, spin-polarised): 3.1 min on 4 vCPUs (Intel Xeon)."]}}